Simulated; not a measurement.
{"formula": "Cs2YPuS4", "space_group": "P2/m", "property": "electric field gradients and quadrupole couplings", "method": {"name": "r²SCAN+rVV10", "program": "dft", "known_error": "In our tests on 74 crystals, none a known magnet or with a U, 83 quadrupole couplings lay typically 10% from the measured ones, but small ones can be far off, and in four salts with nearly degenerate d orbitals Fe's Mössbauer splittings were mostly 1.6 to 3 times too large."}, "notes": ["The gradients are for atoms at rest. Vzz is the tensor's principal value of largest size. A coupling is the size of eQVzz/h, for the isotope's tabulated quadrupole moment Q (Stone, IAEA, INDC(NDS)-0833, 2021). A site's number counts its element's sites in the structure's order.", "Spin–orbit coupling is left out, which can move the gradients at and beside Pu. In our tests it moved some heavy elements' by next to nothing, and Bi's in Bi₂Se₃ by over half.", "The gradients are those of the magnetic state, whose order, uneven filling of the orbitals or slight distortion can give a site a gradient or an asymmetry that the structure's symmetry forbids. Where it makes a site's atoms differ, the largest is given. An NQR line leaves out the hyperfine field of that order, which would split it.", "The remaining notes are on the crystal's structure and ground state.", "A partly filled 5f shell has several states in r²SCAN, and a calculation can end in one that is up to 0.1 eV per atom above the lowest, with another gap and another ranking of the magnetic orders.", "r²SCAN puts the filled 5f levels of plutonium too high and the empty ones too low, so the real gap may be much wider than r²SCAN's.", "r²SCAN+rVV10 can choose the wrong magnetic order, or give one to a crystal that really has none."], "caution": "The crystal's structure or ground state is in some doubt; see the notes after the results.", "values": {"sites": {"Cs1": {"Vzz_1e21_V_per_m2": -17.4, "asymmetry": 0.02, "isotope": "133Cs", "quadrupole_coupling_size_MHz": 1.45, "highest_NQR_line_MHz": 0.31}, "Cs2": {"Vzz_1e21_V_per_m2": -16.3, "asymmetry": 0.01, "isotope": "133Cs", "quadrupole_coupling_size_MHz": 1.35, "highest_NQR_line_MHz": 0.29}, "Y": {"Vzz_1e21_V_per_m2": 2.65, "asymmetry": 0.05}, "Pu": {"Vzz_1e21_V_per_m2": null}, "S1": {"Vzz_1e21_V_per_m2": 0.51, "asymmetry": 0.5, "Vzz_axis": "along b", "isotope": "33S", "quadrupole_coupling_size_MHz": 0.863, "highest_NQR_line_MHz": 0.449}, "S2": {"Vzz_1e21_V_per_m2": -1.06, "asymmetry": 0.39, "Vzz_axis": "along b", "isotope": "33S", "quadrupole_coupling_size_MHz": 1.78, "highest_NQR_line_MHz": 0.913}}}, "structure": {"cell": {"a": 7.117, "b": 4.131, "c": 8.35, "beta": 106.52}, "sites": [["Cs", "1a", 0, 0, 0], ["Cs", "1e", 0.5, 0.5, 0], ["Y", "1f", 0, 0.5, 0.5], ["Pu", "1g", 0.5, 0, 0.5], ["S", "2m", 0.2233, 0, 0.6833], ["S", "2n", 0.2676, 0.5, 0.3161]], "relaxed_in": "r²SCAN+rVV10", "starting_structure": "a calculated one from the Alexandria database"}, "ground_state": {"method": "r²SCAN+rVV10", "program": "dft", "energy_above_hull_meV_per_atom": 3, "magnetic_order": "ferromagnetic", "kind_of_order_is_decided_in_this_method": false}, "notes_on_the_results": {"notes": ["In 10²¹ V/m², Vzz comes out as +16.4 (asymmetry 0.01) at Pu. That isn't given as a value, since the f shell may be partly filled, and this calculation can't be relied on for which of its orbitals are filled.", "By Löwdin's projections, S1's p orbital along the axis of Vzz holds 1.59 electrons, and the two across it 1.58 each on average; S2's p orbital along the axis of Vzz holds 1.58 electrons, and the two across it 1.56 each on average. These counts move charge from anions to cations, so they compare only between sites with like neighbours, and to about 0.03 electron. In our tests an imbalance of under 0.2 electron followed the gradient poorly.", "The remaining notes are on the crystal's structure and ground state.", "The ground state's moments on plutonium are the spins alone, without the orbital moments that spin–orbit coupling brings. The real moments on plutonium, and their order, may be quite different, or they may vanish.", "The magnetic order is undecided, since the lowest states are too close to rank with confidence."]}, "run_times": {"this_property": ["r²SCAN+rVV10 single point with electric field gradients (8 atoms, 192 k-points, spin-polarised): 38 s on 16 vCPUs (Intel Xeon).", "r²SCAN+rVV10 single point (8 atoms, 192 k-points, spin-polarised): 15 s on 16 vCPUs (AMD EPYC).", "Together these used 14 vCPU-minutes."]}}